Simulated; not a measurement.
{"formula": "Sr3YRhO6", "space_group": "R-3c", "property": "vacancy", "of": {"defect": "Y vacancy", "charge": 0}, "method": {"name": "r²SCAN supercell, relaxed in a fixed cell", "program": "dft", "known_error": "In 25 pure metals the vacancy's energy was 0.3 eV from the measured one on average and up to 1.1 eV off, and five vacancies other than O's in compounds with a gap were 0.2 to 1.1 eV too low; no alloy or metallic compound was checked, and of magnetic compounds only two oxides, whose O vacancies were 0.3 and 0.9 eV too high."}, "notes": ["It is in a supercell of 88 atoms that repeats every 11.3 Å.", "In the compound the chemical potential of Y is at most its element's, and wherever it is lower, the vacancy costs less by as much.", "Only the neutral defect was calculated, though in a crystal with a gap a charged one may cost less.", "The remaining notes are on the crystal's structure and ground state.", "In our tests on compounds of Rh, Ir, Pd, Pt or Au with oxygen or a halogen, the gap in r²SCAN was typically 30 to 50% narrower than HSE06's, which may itself be too wide."], "caution": "Some of these results are doubtful; see the notes after them.", "values": {"formation_energy_with_its_atom_put_in_its_element_eV": 9.48, "the_same_with_no_atom_moved_eV": 11.36, "element_as": "hcp Y (space group P6_3/mmc, ferromagnetic in r²SCAN, unlike the real metal; the moments lower that metal by about 40 meV per Y atom)", "change_of_net_moment_muB": 3.0}, "structure": {"cell": {"a": 9.775, "c": 11.335}, "sites": [["Sr", "18e", 0.3696, 0, 0.25], ["Y", "6a", 0, 0, 0.25], ["Rh", "6b", 0, 0, 0], ["O", "36f", 0.0226, 0.179, 0.3877]], "relaxed_in": "r²SCAN", "starting_structure": "a calculated one from the Materials Project"}, "ground_state": {"method": "r²SCAN", "program": "dft", "energy_above_hull_meV_per_atom": 0, "magnetic_order": "none"}, "notes_on_the_results": {"notes": ["Those differ slightly, which adds to the error of any difference between the runs, and can by itself fail a check.", "Relaxing moves the nearest atoms: 6 O by 0.14 Å outwards.", "The crystal's gap in r²SCAN is 2.63 eV, and the vacancy leaves 3.0 empty states about 0.1 eV above the valence band. Further empty levels lie down to about 0.1 eV under the conduction band.", "Many real oxides, nitrides and halides trap a hole on one or two anions beside a cation's vacancy, and a functional without exact exchange tends to spread it. So such a vacancy's empty levels may lie much deeper in the gap, and nothing here shows that it is a shallow acceptor.", "A learned potential (PET-OMat) gave DFT its first guess, and found no other low minimum by pushing the atoms around this vacancy. Three further starting structures for DFT had a new bond between two of the vacancy's anions, or one anion moved into the empty site. Those gave no clearly lower form. Also relaxed: the same site from a starting structure with bonded anions, 2.36 eV higher (its largest move is O's 0.98 Å and its shortest new contact is O–O at 1.46 Å); the same site from a starting structure with bonded anions, 3.28 eV higher (its largest move is O's 0.85 Å, its shortest new contact is O–O at 1.55 Å and its highest filled level lies about 0.3 eV above the valence band)."]}, "run_times": {"this_property": ["The learned potential PET-OMat, relaxations of a supercell with a vacancy (87 atoms, 1 defect position): 48 s on 16 vCPUs (AMD EPYC).", "r²SCAN relaxation in a fixed cell, 9 runs (4 k-points): from 21 s (88 atoms, 5 steps) to 2.3 min (87 atoms, spin-polarised, 10 steps) on 16 vCPUs (AMD EPYC), summing to 9.8 min.", "r²SCAN single point, 10 runs (87 atoms, spin-polarised): from 30 s (4 k-points) to 73 s (3×3×3 k-mesh) on 16 vCPUs (AMD EPYC), summing to 7.0 min.", "r²SCAN single point, 2 runs (22 atoms): 11 s (16 k-points) and 16 s (108 k-points) on 4 vCPUs (AMD EPYC).", "r²SCAN single point (87 atoms, 4 k-points, spin-polarised): 2.2 min on 16 vCPUs (AMD EPYC).", "Together these used 5.3 vCPU-hours.", "Its runs, timed or not, include those on the perfect crystal, but not any shared ones behind its element's energy."]}}